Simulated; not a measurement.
{"property": "core-level binding energies and their shifts (XPS)", "surface": "amorphous Al₂O₃ with 7.2 OH per nm²", "species": "thiophene (thiophene), adsorbed whole. No atom of it is within bonding distance of the surface, and it has no ordinary hydrogen bond. Within the slab 1 O–H bond opened and 1 O–H bond formed.", "structure_from": "r²SCAN+rVV10 in our DFT code relaxed it, after a search with a learned potential. It's the lowest structure found in which the adsorbate stays whole, and its reactions, which may lead lower, weren't searched for. In that functional it lies at -0.73 eV from the clean slab and the free adsorbate.", "series": ["Core levels after adsorption of aromatic rings on amorphous Al₂O₃ with 7.2 OH per nm², changing the ring", "Core levels after adsorption of thiophene on hydroxylated amorphous oxides, changing the oxide"], "slab": "The slab was cut from a glass that the learned potential PET-MAD-S 1.6 quenched from the melt, and that r²SCAN+rVV10 relaxed to zero stress. Its lower part is held, and carries three split water molecules. That potential placed the water, and annealed the slab, and r²SCAN+rVV10 then chose among several forms. Here its cell has 36 Al, 61 O, 18 H, 4 C and S in all, on 1.11 nm², which makes 0.90 of the added species per nm². This is one patch of 1.1 nm² of one glass, whose sites differ from each other and from other patches'. The clean face is metastable, as a rearranged form of a slab of 111 atoms lies about 1.0 eV lower in r²SCAN+rVV10.", "definition": "A binding energy is the energy that takes one electron out of that atom's core shell, with the other electrons relaxed and the nuclei held, as in the main line of an X-ray photoelectron spectrum (XPS). It counts from the clean face's vacuum level, with the substrate's own lines held where they are on the clean face, as spectra are aligned in practice. A measured spectrum counts from the sample's Fermi level, and so lies several eV lower, so it's the distances between the lines here, the substrate's included, that compare with one. A shift is this line less the other, so that a positive one is a higher binding energy. Its initial-state part is the change in the depth of the shell's Kohn–Sham level without a hole, and its final-state part is the rest, which is negative where the hole is better screened. Satellites, multiplets and vibrations are left out.", "method": "Plane-wave PAW DFT in VASP 6.6.1, in r²SCAN, HSE06 and PBEsol, all on that one structure, with a cutoff of 450 eV, real-space projectors, Gaussian smearing of 0.05 eV, the Γ point, and the Coulomb kernel cut off across the vacuum. The PAW files are Al_GW, O, H, C and S_GW. Each energy is the difference of two self-consistent total energies, with and without the hole (ΔSCF). The hole is spherical and has no spin, and the rest of the core is frozen. The runs have no spin. The electron leaves the slab. Our own classical correction turns the thin slab, with a hole in every cell, into a thick solid with one hole. It treats the hole as a charge in a layered dielectric (after Komsa and Pasquarello, Phys. Rev. Lett. 110, 095505, 2013), whose permittivity is the slab's own answer to a field in r²SCAN. With a hole the bands' fillings are held, with few or no empty bands, so VASP's warnings of too few bands and of their order are expected. The energy is minimised until a step gains under 3 meV, or for at most 16 steps (twice, if those still gain over 30), in PBEsol from the ground state's orbitals, and then in each other functional from the last one's. That aims at the state which grows out of the ground state, though where the hole pulls an empty level down, electrons can drift into it. Charges are Bader's, from critic2, and count the hole's own. They're only a rough guide to a shift, since a hole makes its atom's basin swell, and the border between two atoms of one element moves easily. So a species' gain of Bader electrons overstates what the hole draws from the slab, most of all where its atom is bonded to the surface. A bond here is a distance within about 0.4 Å of the sum of two covalent radii.", "scale": "The calculation gives only differences, so each functional is made to match one measured line of each element, which no shift depends on: S 2p3/2 at 170.2 eV in H2S gas (as given by Jolly, 1980); C 1s at 290.84 eV in CH4 gas (as given by Wang and Chong, 2025); O 1s at 539.9 eV in H2O gas (as given by Ozaki et al., 2016); Al 2p3/2 at 72.7 eV from the Fermi level in aluminium (as given by Preobrajenski et al., 2021), with HSE06 made to match r²SCAN on AlCl3 gas instead. ", "known_errors": "Our lab check was on OH, water and small molecules on oxides, half of them on TiO₂. r²SCAN missed 14 measured shifts between two lines of one element in one sample by 0.30 eV on average, or 11% of their mean size (HSE06 by 0.31 eV and PBEsol by 0.29 eV), and by 1.1 at most, and had the right sign in 14 of the 14 of 0.2 eV or more. It missed 4 distances between lines of unlike elements by 0.34 eV on average, or 0.16% (HSE06 by 0.26 eV and PBEsol by 0.53 eV), and by 0.5 at most. That met our own marks. It had no case like this one, with such a species on this sort of substrate, so these values' errors may be larger. The scale of Al is set in a metallic crystal, and carries over to other materials less well. On such scales r²SCAN's binding energies of gases were off from measurements by -0.1 to +0.1 eV for Sn, -1.2 to -0.3 eV for Ti, -1.1 to -0.3 eV for Cr, +0.3 to +0.4 eV for Fe and +0.2 to +0.9 eV for Co (at most 0.3%), and no other element was tested. A distance between such a line and another element's has that error too, and shifts between like compounds should be surer. On the molecules by which we chose the PAW files, r²SCAN's shifts differed on average from those of all-electron PySCF, whose whole core relaxes, by 0.29 eV for S (6%; 6 molecules; 0.05 eV in the final-state part alone), 0.05 eV for C (1%; 10 molecules; 0.03 eV in the final-state part alone), 0.03 eV for O (2%; 8 molecules; 0.05 eV in the final-state part alone) and 0.15 eV for Al (6%; 6 molecules; 0.09 eV in the final-state part alone). In tests on a few insulators and semiconductors, a line moved by 0.03 eV on average and 0.16 at most with the holes twice as far apart, at the same coverage (21 holes, in PBEsol); by 0.03 eV on average and 0.10 at most with a thicker slab (9 holes, in PBEsol); by 0.01 eV on average and 0.08 at most with a finer k-mesh (15 holes, in PBEsol); by 0.03 eV on average and 0.13 at most with a cutoff of 600 eV and exact projectors (9 holes, in r²SCAN). Between our thin slabs of one compound, the distance of the substrate's own lines from each other varies by up to about 0.4 eV (0.7 in SrTiO₃). No shift of a surface species from a free molecule was checked against measurements, and such a one also has the error of the face's vacuum level. The lines are for this coverage, and include the field of the species in the other cells. In three PBEsol tests outside metals, a quarter of the coverage moved a line by 0.14 to 0.37 eV, or 14 to 27% of the species' change to the vacuum level. A line also depends on its structure: bonds 0.02 Å shorter moved one molecule's Hf 4f by 0.22 eV.", "substrate": {"about": "Its own lines are of a hole on one atom near the clean slab's middle, which is only 5 Å under its outermost atoms, moved by their initial-state shifts to the mean of that element's atoms there.", "binding_energy_eV": {"Al 2p3/2": {"r²SCAN": 79.2, "HSE06": 79.16, "PBEsol": 78.93}, "O 1s": {"r²SCAN": 536.03, "HSE06": 535.99, "PBEsol": 536.04}}, "standard_deviation_of_those_atoms'_levels_in_r²SCAN_eV": {"Al": 0.38, "O": 0.44}, "electronic_permittivity_in_the_slab's_middle_in_r²SCAN": 2.8, "change_of_the_vacuum_level_from_the_clean_face's_in_r²SCAN_eV": -0.01}, "lines": [{"line": "S 2p3/2", "atom": "S1", "which_is": "S in thiophene (which has no bond to the surface), bonded to 2 C", "atoms_like_it_with_itself": 1, "bond_lengths_ang": {"C": [1.71, 1.71]}, "height_over_the_clean_face's_outermost_heavy_atom_ang": 0.5, "binding_energy_eV": {"r²SCAN": 169.14, "HSE06": 169.17, "PBEsol": 169.12}, "shifts": [{"from": "free thiophene's S bonded to 2 C", "eV": {"r²SCAN": -0.7, "HSE06": -0.7, "PBEsol": -0.77}, "initial-state_part_in_r²SCAN_eV": 0.17, "final-state_part_in_r²SCAN_eV": -0.87}], "in_r²SCAN": {"bader_charge_without_and_with_the_hole_e": [0.29, 0.06], "species'_gain_of_bader_electrons_with_the_hole": 0.07, "correction_for_the_hole's_images_already_included_eV": 3.08}}, {"line": "C 1s", "atom": "C2", "which_is": "C in thiophene (which has no bond to the surface), bonded to H, C and S", "atoms_like_it_with_itself": 2, "bond_lengths_ang": {"H": [1.08], "C": [1.37], "S": [1.71]}, "height_over_the_clean_face's_outermost_heavy_atom_ang": 0.3, "binding_energy_eV": {"r²SCAN": 289.88, "HSE06": 289.95, "PBEsol": 289.91}, "shifts": [{"from": "free thiophene's C bonded to H, C and S", "eV": {"r²SCAN": -0.84, "HSE06": -0.83, "PBEsol": -0.91}, "initial-state_part_in_r²SCAN_eV": 0.05, "final-state_part_in_r²SCAN_eV": -0.89}], "in_r²SCAN": {"bader_charge_without_and_with_the_hole_e": [-0.37, -1.29], "species'_gain_of_bader_electrons_with_the_hole": 0.09, "range_of_the_like_atoms'_initial-state_shifts_from_this_one_eV": [0.0, 0.22], "correction_for_the_hole's_images_already_included_eV": 3.07}}, {"line": "C 1s", "atom": "C3", "which_is": "C in thiophene (which has no bond to the surface), bonded to H and 2 C", "atoms_like_it_with_itself": 2, "bond_lengths_ang": {"H": [1.08], "C": [1.37, 1.42]}, "height_over_the_clean_face's_outermost_heavy_atom_ang": 0.7, "binding_energy_eV": {"r²SCAN": 289.6, "HSE06": 289.65, "PBEsol": 289.61}, "shifts": [{"from": "free thiophene's C bonded to H and 2 C", "eV": {"r²SCAN": -0.84, "HSE06": -0.84, "PBEsol": -0.9}, "initial-state_part_in_r²SCAN_eV": 0.02, "final-state_part_in_r²SCAN_eV": -0.86}], "in_r²SCAN": {"bader_charge_without_and_with_the_hole_e": [-0.01, -1.24], "species'_gain_of_bader_electrons_with_the_hole": 0.08, "range_of_the_like_atoms'_initial-state_shifts_from_this_one_eV": [0.0, 0.26], "correction_for_the_hole's_images_already_included_eV": 3.08}}, {"line": "O 1s", "atom": "O4", "which_is": "surface O bonded to H and 2 Al", "atoms_like_it_with_itself": 1, "bond_lengths_ang": {"H": [1.04], "Al": [1.78, 1.79]}, "hydrogen_bonds": ["donated to O, 1.52 Å from the H"], "height_over_the_clean_face's_outermost_heavy_atom_ang": -2.5, "binding_energy_eV": {"r²SCAN": 537.67, "HSE06": 537.65, "PBEsol": 537.6}, "shifts": [{"from": "the substrate's own line", "eV": {"r²SCAN": 1.64, "HSE06": 1.66, "PBEsol": 1.56}, "initial-state_part_in_r²SCAN_eV": 1.19, "final-state_part_in_r²SCAN_eV": 0.45}], "in_r²SCAN": {"bader_charge_without_and_with_the_hole_e": [-1.57, -0.91], "correction_for_the_hole's_images_already_included_eV": 2.69}}, {"line": "O 1s", "atom": "O5", "which_is": "surface O bonded to 3 Al", "atoms_like_it_with_itself": 1, "bond_lengths_ang": {"Al": [1.78, 1.79, 1.99]}, "hydrogen_bonds": ["accepted from O, 1.52 Å from the H"], "height_over_the_clean_face's_outermost_heavy_atom_ang": -2.9, "binding_energy_eV": {"r²SCAN": 535.89, "HSE06": 535.85, "PBEsol": 535.96}, "shifts": [{"from": "the substrate's own line", "eV": {"r²SCAN": -0.15, "HSE06": -0.14, "PBEsol": -0.08}, "initial-state_part_in_r²SCAN_eV": -0.23, "final-state_part_in_r²SCAN_eV": 0.08}], "in_r²SCAN": {"bader_charge_without_and_with_the_hole_e": [-1.62, -0.94], "correction_for_the_hole's_images_already_included_eV": 2.67}}], "agreement_of_the_functionals": {"shifts_whose_sign_they_agree_on": 4, "shifts_whose_sign_they_disagree_on": 0, "other_shifts_within_0.1_eV_of_zero_in_one_or_more": 1, "their_mean_span": "0.08 eV, or 9% of the shifts' mean size"}, "clean_face's_top_atoms'_binding_energies_in_r²SCAN_eV": ["O bonded to H and 2 Al, 1.3 Å deep: 537.32", "O bonded to H and 2 Al, 2.4 Å deep: 537.54", "O bonded to H and Al, 0.0 Å deep: 536.31", "O bonded to H and Al, 0.5 Å deep: 537.19", "O bonded to H and 3 Al, 2.9 Å deep: 537.35", "O bonded to 3 Al, 2.8 Å deep: 535.97", "O bonded to 3 Al, 2.8 Å deep: 536.76", "O bonded to 2 Al, 2.5 Å deep: 535.84"], "structure": {"about": "In Å, with z along the outward normal. The atoms with lines are numbered, and the rest of the species and the slab's nearest atoms follow.", "cell_ang": [[10.363, 0.0, 0.0], [-0.074, 10.699, 0.0], [0.0, 0.0, 23.0]], "atoms": ["S1 0.00 0.00 0.00", "C2 -0.89 -1.45 -0.18", "C3 -0.14 -2.54 0.20", "O4 8.91 0.39 -2.98", "O5 6.56 -0.43 -3.42", "C 1.16 -2.18 0.64", "C 1.38 -0.82 0.60", "H -0.52 -3.56 0.17", "H 1.90 -2.89 0.99", "H 2.25 -0.27 0.91", "H -1.92 -1.41 -0.51", "H 7.94 0.02 -2.96", "Al 5.69 1.03 -3.94", "Al 8.61 2.08 -3.47", "Al 6.73 -2.10 -4.05", "Al 9.86 -0.77 -3.96", "Al 5.22 -0.81 -2.00", "H -0.09 -3.83 -1.90", "H 2.85 -1.44 -0.97", "O 6.20 -0.87 -0.56", "O -0.90 -5.48 -1.06", "O 5.44 -2.50 -2.81", "O 4.64 0.84 -2.40", "H 6.26 -0.08 -0.03", "O 6.91 2.20 -3.21", "O 8.66 -1.88 -4.46", "O 10.84 0.28 -4.95", "O 5.72 -2.01 -5.56", "H -0.84 -6.28 -0.53", "O 8.83 2.33 -5.20", "O 6.06 1.23 -5.81", "O 9.85 3.22 -2.88", "O -0.08 -4.01 -2.86", "O 11.41 -1.41 -3.27", "O 3.59 -1.71 -1.53"]}, "run_times": ["the ground state of a slab in VASP, in PBEsol and then r²SCAN and then HSE06, with its answer to a field (120 atoms): 690 s on 16 vCPUs (AMD EPYC).", "a core hole of a slab in VASP, in PBEsol and then r²SCAN and then HSE06, 5 runs (120 atoms): 435 to 569 s each on 16 vCPUs (AMD EPYC)."]}